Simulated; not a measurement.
{"formula": "Cu2In2Sn", "space_group": "C2/c", "property": "plasma frequency and Fermi velocity", "method": {"name": "r²SCAN", "program": "The DFT code and BoltzTraP2 26.3.1", "known_error": "In our tests on 28 metals, its plasma frequencies missed the measured ones by 13% in the median and were mostly too high, most of all in the magnets Fe and FeSn, at 1.7 and 2.6 times the measured."}, "notes": ["BoltzTraP2 interpolated the bands from 5762 irreducible k-points. The sums over the Fermi surface are at 300 K, without spin–orbit coupling. The plasma frequency is Drude's, unscreened. All electrons are taken to have one mean free path λ, which isn't calculated. Correlations that make electrons heavier are left out.", "The remaining notes are on the crystal's structure and ground state.", "r²SCAN puts grey tin, the reference for Sn, about 0.1 eV per atom too far below white tin, the metal (against the real difference in Mehl et al., arXiv:2010.07168). So a metal's formation energy can be about 0.1 eV too high for each Sn atom, as our fit to measured intermetallics also finds, with a wide scatter. That changes its energy above the hull only where elemental Sn is a competing phase."], "structure": {"cell": {"a": 11.45, "b": 6.185, "c": 6.646, "beta": 121.02}, "sites": [["Cu", "8f", 0.0555, 0.1842, 0.4723], ["In", "8f", 0.2106, 0.1173, 0.2656], ["Sn", "4e", 0, 0.579, 0.25]], "relaxed_in": "r²SCAN", "starting_structure": "a calculated one from the Alexandria database"}, "values": {"plasma_frequency_eV": 5.61, "rms_fermi_velocity_1e5_m_per_s": 8.89, "resistivity_times_mean_free_path_1e-16_ohm_m2": 14.8, "lowest_plasma_frequency_eV": 4.95, "highest_plasma_frequency_eV": 6.0, "resistivity_times_mean_free_path_along_best_axis_1e-16_ohm_m2": 13.5, "resistivity_times_mean_free_path_along_worst_axis_1e-16_ohm_m2": 17.9}, "ground_state": {"method": "r²SCAN", "program": "dft", "energy_above_hull_meV_per_atom": 98, "magnetic_order": "none"}, "notes_on_the_results": {"notes": ["The plasma frequency is 6.00 eV along b, 5.82 at 15° from [10−1] and 4.95 at 19° from [101], with a root mean square of 5.61. On their own k-mesh, these sums have 0.31 states per eV and atom at the Fermi level.", "The resistivity times λ is 13.5 × 10⁻¹⁶ Ω m² along b, 13.6 at 15° from [10−1] and 17.9 at 19° from [101], with a harmonic mean of 14.8."]}, "run_times": {"this_property": ["r²SCAN single point with band energies, 14 runs (10 atoms, 240 k-points): from 12 s (bands at 112 k-points) to 41 s (bands at 1,152 k-points) on 16 vCPUs, summing to 6.5 min.", "BoltzTraP2, band interpolation and Boltzmann transport, 4 runs (10 atoms, 6 bands): from 12 s (112 irreducible k-points) to 26 s (2,108 irreducible k-points) on 4 vCPUs (Intel Xeon), summing to 71 s.", "BoltzTraP2, band interpolation and Boltzmann transport (10 atoms, 6 bands, 5,762 irreducible k-points): 85 s on 32 vCPUs (AMD EPYC).", "Together these used 2.6 vCPU-hours."]}}